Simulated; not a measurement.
{"formula": "C4H4N6", "space_group": "Fdd2", "property": "orbital make-up of the electronic states", "method": {"name": "r²SCAN+rVV10, with Löwdin's projections of the states", "program": "our DFT code", "known_error": "In our tests on 61 crystals, our DFT code and VASP agreed within 0.05 eV on a centre and 1 point on a share nine times in ten, but another choice of orbitals often changes a share by 10 to 60% of itself, and typically moves a centre by 0.1 eV, or by 0.3 for an early metal's d and 0.7 for a metal's p."}, "notes": ["Our DFT code projects the states on free atoms' orbitals, made orthogonal by Löwdin's method, and our own script averages over energy, so counts and shares are approximate.", "A shell's centre is the mean energy of the middle 80% of its filled states, over all its element's atoms, and its marks are the means around their 10% and 90% points. Its count includes its share of the bonds, so a formally empty shell has one too.", "Energies are from the valence-band top, and states are counted down to −12 eV. A shell may have gaps between its marks, so its centre is a mean and needn't be a level. Weight in a distant band can pull a mark far out, and the centre too.", "The shares of the highest filled and the lowest empty state are means over any states that are degenerate with them. Those within 0.3 eV can differ, since a flatter band nearby can outweigh that state.", "The rest of the states lies in shells that aren't named, such as most elements' outer s, or in no orbital, as between the atoms.", "The remaining notes are on the crystal's structure and ground state.", "In a crystal of molecules, the gap in r²SCAN+rVV10 was typically 35 to 45% narrower than by G₀W₀ in our tests."], "caution": "Some of these results are doubtful; see the notes after them.", "values": {"filled_shells": {"C 2p": {"electrons_per_atom": 2.8, "centre_eV": -4.33, "lower_mark_eV": -9.1, "upper_mark_eV": -0.3}, "H 1s": {"electrons_per_atom": 0.7, "centre_eV": -6.04, "lower_mark_eV": -9.5, "upper_mark_eV": -3.9}, "N 2p": {"electrons_per_atom": 3.1, "centre_eV": -4.11, "lower_mark_eV": -10.6, "upper_mark_eV": -0.4}}, "shares_within_0.3_eV_of_the_valence_band_top_percent": {"C 2p": 57, "N 2p": 40, "the rest": 3}, "shares_within_0.3_eV_of_the_conduction_band_bottom_percent": {"N 2p": 71, "C 2p": 25, "the rest": 4}, "shares_of_the_highest_filled_state_percent": {"C 2p": 66, "N 2p": 33, "the rest": 1}, "shares_of_the_lowest_empty_state_percent": {"N 2p": 64, "C 2p": 31, "the rest": 4}}, "structure": {"cell": {"a": 13.365, "b": 16.91, "c": 5.045}, "sites": [["C", "16b", 0.0142, 0.1631, 0], ["C", "16b", 0.043, 0.09, 0.9106], ["H", "16b", 0.032, 0.2208, 0.922], ["H", "16b", 0.0892, 0.0698, 0.7487], ["N", "16b", 0.0024, 0.4598, 0.5824], ["N", "16b", 0.0452, 0.3468, 0.7167], ["N", "16b", 0.0563, 0.4214, 0.7689]], "relaxed_in": "r²SCAN+rVV10", "starting_structure": "a measured one from the Crystallography Open Database"}, "ground_state": {"method": "r²SCAN+rVV10", "program": "our DFT code", "energy_above_hull_meV_per_atom": 451, "magnetic_order": "none"}, "notes_on_the_results": {"notes": ["What a shell has below the lowest energy that is counted, as in the 2s bands of N, O and F, is left out, so its count can be short. That limit may run through a band here, so the marks and centres of N 2p may depend on it.", "The remaining notes are on the crystal's structure and ground state.", "Another structure of this formula, a measured one (COD 4301453) in space group Pnma, made of separate C₄N₅ and NH₄ groups, lies 163 meV per atom below the crystal."]}, "run_times": {"this_property": ["Our DFT code, r²SCAN+rVV10 single point with density of states (28 atoms, 6×6×6 k-mesh, 12×12×12 k-mesh for the density of states): 75 s on 16 vCPUs (AMD EPYC)."]}}